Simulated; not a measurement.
{"formula": "Ni4SnAs3", "space_group": "Imm2", "property": "Bader charges", "method": {"name": "r²SCAN, with Bader's analysis of the density", "program": "our DFT code", "known_error": "In our tests on over 100 crystals, our DFT code's and VASP's mean charges of an element differed by 0.01 e in the median, and by about 0.3 e at most, in perchlorates, where our DFT code's match a calculation with all the electrons."}, "notes": ["Sites are numbered by element in the order of the structure's list, and are given only where an element's atoms differ by 0.05 e or more.", "A Bader charge is not an oxidation state: in a salt it's usually smaller, and in an alloy it also counts how the atoms share the space.", "Our own script averages the atoms' charges, and gives any maximum of the density on a bond between two like atoms of a non-metal or metalloid to those atoms.", "Electrons between the atoms, as in an electride, count as an atom's unless the density has a maximum there.", "The values leave out spin–orbit coupling."], "values": {"mean_charges_e": {"Ni": 0.02, "Sn": 0.59, "As": -0.22}, "charges_of_unlike_sites_e": {"Ni1": 0.07, "Ni2": -0.03, "As1": -0.18, "As2": -0.24}, "mean_basin_volumes_Å3": {"Ni": 11.6, "Sn": 18.3, "As": 17.7}}, "structure": {"cell": {"a": 3.649, "b": 10.171, "c": 6.341}, "sites": [["Ni", "4d", 0, 0.124, 0], ["Ni", "4d", 0, 0.3661, 0.0488], ["Sn", "2a", 0, 0, 0.3594], ["As", "2b", 0, 0.5, 0.3512], ["As", "4d", 0, 0.2654, 0.6913]], "relaxed_in": "r²SCAN", "starting_structure": "a calculated one, made by putting other elements into a structure from the Materials Project or the Crystallography Open Database and relaxing it with the learned potential PET-OMat"}, "ground_state": {"method": "r²SCAN", "program": "our DFT code", "energy_above_hull_meV_per_atom": 11, "magnetic_order": "none"}, "run_times": {"this_property": ["Our DFT code, r²SCAN single point with Bader charges (8 atoms, 864 k-points): 58 s on 4 vCPUs (AMD EPYC)."]}}